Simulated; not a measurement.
{"material": "VPd₃ on AlN(0001)", "family": "contacts to nitride semiconductors", "design": {"semiconductor": "AlN", "face": "(0001)", "contact": "VPd3"}, "name": "VPd₃ on AlN(0001)", "semiconductor": "AlN", "semiconductor_face": "(0001)", "contact": "VPd3", "contact_structure": "relaxed from COD 2311010", "contact_space_group": "I4/mmm", "spin": "none, so any magnetic order is left out", "terminating_element": null, "segregated_element": null, "method": "Periodic cells of alternating semiconductor and contact, each with two interfaces and its own orientation of the contact, which takes the strain. The learned potential PET-MAD chose each cell's endings and arrangement. Our DFT code then relaxed all but the semiconductor's middle in r²SCAN (PAW, 480 eV). A barrier joins r²SCAN's Fermi level to the bulk's HSE06 band edges through the electrostatic potential in that middle, with spin–orbit coupling in the valence edge. It is the named face's, and the interface energy is the mean of that face's and the opposite one's. The interface energy is against the bulk semiconductor and the strained contact, whose strain energy is the learned potential's, at the chemical potentials given, which are in the middle of any range that is left free, and against the pure element for any added atoms. That with no reservoir has each cell at the potentials that favour it least, of those that the two crystals allow. A relaxation has settled once its forces are under 0.12 eV/Å and the next step promises under 0.03 eV, or once they are under 0.35 eV/Å and two steps have gained under 0.03 eV.", "check_against_measurements": {"summary": "This method failed its comparison with measurements on such contacts. Against published electron barriers of 13 contacts on GaN and AlN, it was 1.16 eV off (root mean square), though studies of n-type and p-type layers differ by more than that among themselves. Within one study, the difference between two contacts was 1.00 eV off, which is worse than the 0.42 eV of predicting none. AlGaN₂, BN, most compounds and interface energies are unchecked. That comparison came before the search was made to favour stoichiometric faces, and a rerun of most of its cases was still worse than predicting none. The calculated gaps of GaN and AlN are 3.15 and 5.61 eV, against a measured 3.43 (Liu et al., MRS Proceedings) and 6.02 (Physical Review B 82, 075208, 2010). So these values are this method's, and aren't known to be a real contact's.", "properties": {}}, "notes": ["on this polar face the barrier is rough, as the potential's slope in the semiconductor's middle is followed in a straight line to the face", "every interface is clean and at 0 K; the search lets the outer 3 to 4 Å of each crystal mix, which for a reactive metal can take up most or all of the contact, as that may be only 11 Å thick", "the search is short and can miss the lowest arrangement, and the barriers have no image lowering or band bending", "the k-mesh is shifted to leave out the zone's centre, so states at a band's very edge aren't sampled; a negative barrier means that the Fermi level lies in the band, and its size is rough", "VASP supplied the band edges' small steps from the k-mesh to the true extrema, and the spin–orbit shift", "in choosing the cells, any more or less N than a stoichiometric face has was priced at whichever end of the semiconductor's range of chemical potentials favours it least", "the search could add or remove outer atoms, so the element that meets the contact needn't be the one that usually ends this face"], "electron_barrier_eV": 2.99, "hole_barrier_eV": 2.62, "hse06_band_gap_eV": 5.61, "interface_energy_J_per_m2": 1.89, "interface_energy_with_no_reservoir_J_per_m2": 1.95, "values_are": "means over the cells", "cells_without_a_result": 0, "barrier_standard_error_eV": 0.16, "barrier_standard_error_is": "from the 0.27 eV by which such a contact's cells usually scatter", "chemical_potentials_against_the_elements_eV": {"Al": -1.63, "N": -1.63, "V": -0.49, "Pd": -0.16}, "cells": [{"contact_face": "(001)", "contact_strains_percent": [2.9, -0.9], "area_angstrom2": 75.2, "formula": "Al81N81Pd61V19", "electron_barrier_eV": 2.98, "hole_barrier_eV": 2.62, "interface_energy_J_per_m2": 1.85, "rough_electron_barrier_at_the_opposite_face_eV": 3.03, "k_mesh": [6, 2, 1], "largest_force_eV_per_angstrom": 0.018, "relaxation_settled": true, "thickest_mixed_layer_angstrom": 0.0, "contact_atoms": 80, "contact_atoms_over_3.6_angstrom_from_the_semiconductors": 60, "structure_from_the_learned_potential": {"lattice_angstrom": [[0.0, 5.38, 0.0], [-13.977, -2.69, 0.0], [-3.967, -0.92, 38.111]], "species": ["Pd", "Pd", "Pd", "Pd", "Pd", "Pd", "Pd", "Pd", "Pd", "Pd", "Pd", "Pd", "V", "V", "Pd", "Pd", "Pd", "Pd", "V", "V", "N", "N", "N", "N", "N", "N", "N", "N", "N", "Al", "Al", "Al", "Al", "Al", "Al", "Al", "Al", "Al", "N", "N", "N", "N", "N", "N", "N", "N", "N", "Al", "Al", "Al", "Al", "Al", "Al", "Al", "Al", "Al", "N", "N", "N", "N", "N", "N", "N", "N", "N", "Al", "Al", "Al", "Al", "Al", "Al", "Al", "Al", "Al", "N", "N", "N", "N", "N", "N", "N", "N", "N", "Al", "Al", "Al", "Al", "Al", "Al", "Al", "Al", "Al", "N", "N", "N", "N", "N", "N", "N", "N", "N", "Al", "Al", "Al", "Al", "Al", "Al", "Al", "Al", "Al", "N", "N", "N", "N", "N", "N", "N", "N", "N", "Al", "Al", "Al", "Al", "Al", "Al", "Al", "Al", "Al", "N", "N", "N", "N", "N", "N", "N", "N", "N", "Al", "Al", "Al", "Al", "Al", "Al", "Al", "Al", "Al", "N", "N", "N", "N", "N", "N", "N", "N", "N", "Al", "Al", "Al", "Al", "Al", "Al", "Al", "Al", "Al", "N", "N", "N", "N", "N", "N", "N", "N", "N", "Al", "Al", "Al", "Al", "Al", "Al", "Al", "Al", "Al", "Pd", "Pd", "Pd", "Pd", "Pd", "Pd", "Pd", "Pd", "Pd", "Pd", "Pd", "V", "V", "Pd", "Pd", "Pd", "Pd", "V", "V", "V", "Pd", "Pd", "Pd", "Pd", "Pd", "Pd", "Pd", "Pd", "Pd", "Pd", "V", "V", "V", "V", "V", "Pd", "Pd", "Pd", "Pd", "Pd", "Pd", "Pd", "Pd", "Pd", "Pd", "Pd", "Pd", "Pd", "Pd", "Pd", "V", "V", "V", "V", "V", "Pd", "Pd", "Pd", "Pd", "Pd"], "cartesian_positions_angstrom": [[-12.306, -1.328, -14.302], [-12.307, 1.368, -14.303], [-9.493, 1.386, -14.189], [-9.492, -1.349, -14.178], [-3.898, 1.356, -14.137], [-6.694, 1.353, -14.136], [-3.893, 4.046, -14.106], [-6.685, 4.051, -14.116], [-1.107, 1.356, -14.107], [-1.106, 4.054, -14.104], [-13.58, 0.015, -12.252], [-8.2, 0.02, -12.222], [-13.757, 2.706, -12.236], [-7.816, 2.698, -12.219], [-10.914, 0.044, -12.24], [-5.244, 2.673, -12.177], [-11.2, 2.724, -12.202], [-2.555, 0.034, -12.17], [-2.101, 2.699, -12.14], [-5.693, 0.033, -12.141], [-13.966, 2.683, -10.331], [-7.774, 2.682, -10.32], [-1.642, 2.682, -10.283], [-6.122, -0.01, -10.278], [-9.276, 0.005, -10.235], [-12.461, 0.006, -10.234], [-4.665, 2.688, -10.118], [-3.1, -0.002, -10.107], [-10.867, 2.689, -10.134], [-10.87, -0.892, -9.714], [-0.014, 1.797, -9.701], [-7.749, -0.893, -9.693], [-1.555, 4.488, -9.67], [-9.339, 1.775, -9.676], [-6.205, 1.794, -9.662], [-12.403, 1.778, -9.669], [-4.605, 4.45, -9.593], [-3.158, 1.76, -9.591], [-0.021, 1.784, -7.806], [-7.743, -0.906, -7.802], [-1.532, 4.47, -7.778], [-6.232, 1.78, -7.775], [-10.869, -0.877, -7.792], [-9.304, 1.799, -7.782], [-12.438, 1.798, -7.776], [-4.659, -0.898, -7.721], [-3.106, 1.795, -7.72], [-10.872, 2.701, -7.202], [-12.428, 0.0, -7.194], [-9.315, 0.001, -7.192], [-7.771, 2.69, -7.164], [-13.972, 2.69, -7.164], [-1.548, 2.687, -7.152], [-3.091, -0.009, -7.152], [-6.216, -0.004, -7.149], [-4.673, 2.681, -7.148], [-12.428, -0.003, -5.292], [-9.313, -0.002, -5.292], [-10.871, 2.689, -5.295], [-6.217, 0.001, -5.267], [-7.765, 2.692, -5.276], [-3.1, -0.006, -5.266], [-4.665, 2.684, -5.263], [-0.0, 0.004, -5.276], [-1.548, 2.691, -5.268], [0.004, 1.794, -4.672], [-10.871, -0.898, -4.688], [-12.42, 1.791, -4.685], [-7.77, -0.896, -4.671], [-9.322, 1.792, -4.683], [-4.66, 4.481, -4.673], [-6.218, 1.793, -4.667], [-1.547, 4.483, -4.668], [-3.105, 1.791, -4.674], [0.0, 1.793, -2.781], [-10.871, -0.897, -2.781], [-12.424, 1.793, -2.781], [-7.765, -0.897, -2.781], [-9.318, 1.793, -2.781], [-4.659, 4.483, -2.781], [-6.212, 1.793, -2.781], [-1.553, 4.483, -2.781], [-3.106, 1.793, -2.781], [-12.424, 0.0, -2.193], [-9.318, 0.0, -2.193], [-10.871, 2.69, -2.193], [-6.212, 0.0, -2.193], [-7.765, 2.69, -2.193], [-3.106, 0.0, -2.193], [-4.659, 2.69, -2.193], [0.0, 0.0, -2.193], [-1.553, 2.69, -2.193], [-12.424, 0.0, -0.294], [-9.318, 0.0, -0.294], [-10.871, 2.69, -0.294], [-6.212, 0.0, -0.294], [-7.765, 2.69, -0.294], [-3.106, 0.0, -0.294], [-4.659, 2.69, -0.294], [0.0, 0.0, -0.294], [-1.553, 2.69, -0.294], [0.0, 1.793, 0.294], [-10.871, -0.897, 0.294], [-12.424, 1.793, 0.294], [-7.765, -0.897, 0.294], [-9.318, 1.793, 0.294], [-4.659, 4.483, 0.294], [-6.212, 1.793, 0.294], [-1.553, 4.483, 0.294], [-3.106, 1.793, 0.294], [0.0, 1.793, 2.193], [-10.871, -0.897, 2.193], [-12.424, 1.793, 2.193], [-7.765, -0.897, 2.193], [-9.318, 1.793, 2.193], [-4.659, 4.483, 2.193], [-6.212, 1.793, 2.193], [-1.553, 4.483, 2.193], [-3.106, 1.793, 2.193], [-12.424, 0.0, 2.781], [-9.318, 0.0, 2.781], [-10.871, 2.69, 2.781], [-6.212, 0.0, 2.781], [-7.765, 2.69, 2.781], [-3.106, 0.0, 2.781], [-4.659, 2.69, 2.781], [0.0, 0.0, 2.781], [-1.553, 2.69, 2.781], [-12.424, 0.0, 4.689], [-9.318, -0.001, 4.692], [-10.87, 2.691, 4.686], [-6.211, 0.0, 4.689], [-7.764, 2.692, 4.686], [-3.107, 0.0, 4.69], [-4.66, 2.69, 4.687], [0.001, 0.0, 4.687], [-1.552, 2.69, 4.689], [0.001, 1.792, 5.267], [-10.873, -0.897, 5.267], [-12.423, 1.794, 5.264], [-7.763, -0.897, 5.268], [-9.317, 1.796, 5.261], [-4.66, 4.482, 5.268], [-6.213, 1.794, 5.265], [-1.552, 4.485, 5.264], [-3.108, 1.795, 5.263], [-9.317, 1.8, 7.17], [-3.111, 1.797, 7.175], [-1.547, 4.486, 7.177], [-6.213, 1.795, 7.176], [-12.421, 1.794, 7.176], [0.0, 1.793, 7.182], [-10.874, -0.897, 7.184], [-4.659, 4.483, 7.184], [-7.761, -0.898, 7.185], [-9.318, 0.009, 7.728], [-3.102, 0.004, 7.735], [-1.556, 2.692, 7.735], [-12.427, 0.007, 7.748], [-6.209, 0.008, 7.749], [-13.968, 2.689, 7.75], [-10.87, 2.686, 7.749], [-7.765, 2.685, 7.75], [-4.665, 2.688, 7.752], [-9.318, 0.009, 9.646], [-3.102, 0.003, 9.66], [-1.558, 2.689, 9.66], [-12.428, 0.002, 9.68], [-6.21, 0.003, 9.681], [-13.97, 2.68, 9.682], [-10.866, 2.681, 9.682], [-4.666, 2.679, 9.686], [-7.77, 2.679, 9.683], [-7.776, -0.889, 10.229], [-10.863, -0.888, 10.232], [-4.645, -0.893, 10.262], [-1.552, 4.48, 10.267], [-0.016, 1.795, 10.27], [-3.109, 1.79, 10.281], [-9.318, 1.78, 10.328], [-12.41, 1.788, 10.35], [-6.226, 1.788, 10.361], [-7.846, 3.134, 12.459], [-10.664, 3.107, 12.458], [-2.326, 3.049, 12.489], [-2.227, 0.362, 12.493], [-13.412, -2.183, 12.494], [-7.855, 0.462, 12.504], [-5.114, 3.186, 12.493], [-10.704, 0.435, 12.505], [-5.051, 0.5, 12.517], [-13.497, 0.509, 12.522], [-9.269, -0.916, 14.329], [-6.464, -0.921, 14.381], [-12.078, -0.917, 14.392], [-3.665, 4.473, 14.364], [-0.889, 1.785, 14.37], [-12.057, 1.806, 14.386], [-6.476, 1.803, 14.384], [-9.266, 1.798, 14.411], [-0.855, 4.486, 14.429], [-3.699, 1.795, 14.426], [-13.454, 0.441, 16.307], [-10.655, 3.134, 16.302], [-5.073, 3.134, 16.31], [-2.283, 0.443, 16.304], [-7.881, 0.439, 16.285], [-13.459, -2.246, 16.318], [-10.654, 0.44, 16.288], [-5.077, 0.44, 16.302], [-2.277, 3.132, 16.306], [-7.88, 3.132, 16.3], [-3.675, 4.478, 18.222], [-0.887, 1.788, 18.226], [-9.268, -0.9, 18.228], [-6.488, 1.781, 18.208], [-12.043, 1.782, 18.218], [-0.887, 4.477, 18.219], [-12.034, -0.897, 18.217], [-6.494, -0.898, 18.208], [-3.673, 1.787, 18.221], [-9.266, 1.782, 18.223], [-2.282, 3.133, 20.137], [-13.445, -2.251, 20.105], [-7.87, 3.128, 20.134], [-5.096, 0.445, 20.111], [-10.655, 0.44, 20.154], [-2.282, 0.441, 20.138], [-13.443, 0.446, 20.11], [-7.87, 0.44, 20.145], [-5.094, 3.129, 20.108], [-10.656, 3.13, 20.145], [-6.488, -0.91, 22.069], [-3.719, 1.79, 21.991], [-12.102, -0.909, 22.04], [-9.232, 1.788, 22.067], [-0.843, 4.48, 22.05], [-3.751, 4.478, 22.022], [-0.822, 1.787, 22.015], [-9.247, -0.917, 22.067], [-6.465, 1.793, 22.067], [-12.049, 1.794, 22.058]]}, "structure_relaxed_in_r2scan": {"lattice_angstrom": [[0.0, 5.38, 0.0], [-13.977, -2.69, 0.0], [-3.96, -0.999, 38.083]], "species": ["Pd", "Pd", "Pd", "Pd", "Pd", "Pd", "Pd", "Pd", "Pd", "Pd", "Pd", "Pd", "V", "V", "Pd", "Pd", "Pd", "Pd", "V", "V", "N", "N", "N", "N", "N", "N", "N", "N", "N", "Al", "Al", "Al", "Al", "Al", "Al", "Al", "Al", "Al", "N", "N", "N", "N", "N", "N", "N", "N", "N", "Al", "Al", "Al", "Al", "Al", "Al", "Al", "Al", "Al", "N", "N", "N", "N", "N", "N", "N", "N", "N", "Al", "Al", "Al", "Al", "Al", "Al", "Al", "Al", "Al", "N", "N", "N", "N", "N", "N", "N", "N", "N", "Al", "Al", "Al", "Al", "Al", "Al", "Al", "Al", "Al", "N", "N", "N", "N", "N", "N", "N", "N", "N", "Al", "Al", "Al", "Al", "Al", "Al", "Al", "Al", "Al", "N", "N", "N", "N", "N", "N", "N", "N", "N", "Al", "Al", "Al", "Al", "Al", "Al", "Al", "Al", "Al", "N", "N", "N", "N", "N", "N", "N", "N", "N", "Al", "Al", "Al", "Al", "Al", "Al", "Al", "Al", "Al", "N", "N", "N", "N", "N", "N", "N", "N", "N", "Al", "Al", "Al", "Al", "Al", "Al", "Al", "Al", "Al", "N", "N", "N", "N", "N", "N", "N", "N", "N", "Al", "Al", "Al", "Al", "Al", "Al", "Al", "Al", "Al", "Pd", "Pd", "Pd", "Pd", "Pd", "Pd", "Pd", "Pd", "Pd", "Pd", "Pd", "V", "V", "Pd", "Pd", "Pd", "Pd", "V", "V", "V", "Pd", "Pd", "Pd", "Pd", "Pd", "Pd", "Pd", "Pd", "Pd", "Pd", "V", "V", "V", "V", "V", "Pd", "Pd", "Pd", "Pd", "Pd", "Pd", "Pd", "Pd", "Pd", "Pd", "Pd", "Pd", "Pd", "Pd", "Pd", "V", "V", "V", "V", "V", "Pd", "Pd", "Pd", "Pd", "Pd"], "cartesian_positions_angstrom": [[-12.323, -1.283, -14.281], [-12.327, 1.409, -14.286], [-9.486, 1.423, -14.174], [-9.489, -1.302, -14.169], [-3.906, 1.408, -14.277], [-6.678, 1.404, -14.032], [-3.903, 4.089, -14.262], [-6.671, 4.081, -14.029], [-1.156, 1.382, -13.967], [-1.149, 4.117, -13.964], [-13.602, 0.054, -12.217], [-8.201, 0.052, -12.193], [-13.643, 2.748, -12.26], [-7.908, 2.74, -12.245], [-10.936, 0.074, -12.268], [-4.99, 2.734, -12.142], [-11.093, 2.756, -12.221], [-2.994, 0.07, -12.113], [-2.268, 2.742, -12.154], [-5.584, 0.044, -12.144], [-13.966, 2.685, -10.364], [-7.775, 2.686, -10.337], [-1.661, 2.696, -10.312], [-6.112, 0.003, -10.287], [-9.275, 0.01, -10.196], [-12.455, 0.011, -10.194], [-4.675, 2.704, -10.054], [-3.088, 0.013, -10.026], [-10.873, 2.698, -10.138], [-10.868, -0.881, -9.697], [-0.027, 1.8, -9.723], [-7.737, -0.889, -9.7], [-1.543, 4.487, -9.678], [-9.338, 1.784, -9.68], [-6.216, 1.798, -9.666], [-12.407, 1.784, -9.674], [-4.61, 4.469, -9.566], [-3.156, 1.783, -9.568], [-0.027, 1.781, -7.806], [-7.74, -0.908, -7.791], [-1.524, 4.468, -7.769], [-6.236, 1.778, -7.761], [-10.869, -0.881, -7.77], [-9.308, 1.804, -7.77], [-12.437, 1.803, -7.767], [-4.665, -0.892, -7.687], [-3.102, 1.804, -7.69], [-10.872, 2.7, -7.198], [-12.432, 0.0, -7.207], [-9.311, 0.002, -7.202], [-7.77, 2.69, -7.164], [-13.972, 2.693, -7.167], [-1.543, 2.69, -7.149], [-3.087, -0.007, -7.159], [-6.219, -0.001, -7.143], [-4.677, 2.683, -7.149], [-12.429, -0.001, -5.291], [-9.314, -0.0, -5.288], [-10.871, 2.69, -5.284], [-6.219, 0.002, -5.254], [-7.767, 2.694, -5.268], [-3.096, -0.007, -5.26], [-4.667, 2.682, -5.255], [0.002, 0.006, -5.27], [-1.544, 2.692, -5.258], [0.006, 1.795, -4.676], [-10.872, -0.896, -4.696], [-12.42, 1.792, -4.69], [-7.771, -0.895, -4.676], [-9.322, 1.792, -4.688], [-4.658, 4.481, -4.681], [-6.219, 1.794, -4.671], [-1.546, 4.484, -4.673], [-3.104, 1.791, -4.682], [0.0, 1.793, -2.781], [-10.871, -0.897, -2.781], [-12.424, 1.793, -2.781], [-7.765, -0.897, -2.781], [-9.318, 1.793, -2.781], [-4.659, 4.483, -2.781], [-6.212, 1.793, -2.781], [-1.553, 4.483, -2.781], [-3.106, 1.793, -2.781], [-12.424, 0.0, -2.193], [-9.318, 0.0, -2.193], [-10.871, 2.69, -2.193], [-6.212, 0.0, -2.193], [-7.765, 2.69, -2.193], [-3.106, 0.0, -2.193], [-4.659, 2.69, -2.193], [0.0, 0.0, -2.193], [-1.553, 2.69, -2.193], [-12.424, 0.0, -0.294], [-9.318, 0.0, -0.294], [-10.871, 2.69, -0.294], [-6.212, 0.0, -0.294], [-7.765, 2.69, -0.294], [-3.106, 0.0, -0.294], [-4.659, 2.69, -0.294], [0.0, 0.0, -0.294], [-1.553, 2.69, -0.294], [0.0, 1.793, 0.294], [-10.871, -0.897, 0.294], [-12.424, 1.793, 0.294], [-7.765, -0.897, 0.294], [-9.318, 1.793, 0.294], [-4.659, 4.483, 0.294], [-6.212, 1.793, 0.294], [-1.553, 4.483, 0.294], [-3.106, 1.793, 0.294], [0.0, 1.793, 2.193], [-10.871, -0.897, 2.193], [-12.424, 1.793, 2.193], [-7.765, -0.897, 2.193], [-9.318, 1.793, 2.193], [-4.659, 4.483, 2.193], [-6.212, 1.793, 2.193], [-1.553, 4.483, 2.193], [-3.106, 1.793, 2.193], [-12.424, 0.0, 2.781], [-9.318, 0.0, 2.781], [-10.871, 2.69, 2.781], [-6.212, 0.0, 2.781], [-7.765, 2.69, 2.781], [-3.106, 0.0, 2.781], [-4.659, 2.69, 2.781], [0.0, 0.0, 2.781], [-1.553, 2.69, 2.781], [-12.424, 0.003, 4.682], [-9.318, 0.003, 4.682], [-10.87, 2.692, 4.678], [-6.211, 0.002, 4.682], [-7.764, 2.693, 4.678], [-3.105, 0.003, 4.682], [-4.659, 2.693, 4.68], [0.0, 0.003, 4.68], [-1.553, 2.693, 4.682], [-0.001, 1.796, 5.272], [-10.872, -0.895, 5.27], [-12.423, 1.798, 5.269], [-7.764, -0.895, 5.27], [-9.317, 1.799, 5.268], [-4.657, 4.485, 5.272], [-6.212, 1.798, 5.269], [-1.551, 4.486, 5.272], [-3.107, 1.798, 5.271], [-9.317, 1.802, 7.167], [-3.108, 1.8, 7.172], [-1.548, 4.489, 7.173], [-6.213, 1.802, 7.167], [-12.421, 1.801, 7.169], [-0.002, 1.797, 7.174], [-10.872, -0.895, 7.172], [-4.657, 4.486, 7.174], [-7.762, -0.895, 7.17], [-9.316, 0.009, 7.747], [-3.102, 0.007, 7.758], [-1.556, 2.696, 7.762], [-12.425, 0.01, 7.755], [-6.211, 0.011, 7.754], [-13.971, 2.694, 7.768], [-10.868, 2.692, 7.767], [-7.764, 2.692, 7.768], [-4.663, 2.692, 7.768], [-9.316, 0.007, 9.639], [-3.104, 0.003, 9.66], [-1.553, 2.691, 9.667], [-12.421, 0.005, 9.651], [-6.214, 0.007, 9.649], [-13.973, 2.686, 9.677], [-10.867, 2.684, 9.68], [-4.661, 2.684, 9.678], [-7.766, 2.684, 9.68], [-7.769, -0.877, 10.267], [-10.864, -0.877, 10.259], [-4.658, -0.882, 10.276], [-1.551, 4.485, 10.304], [0.0, 1.805, 10.29], [-3.109, 1.791, 10.309], [-9.314, 1.777, 10.336], [-12.414, 1.783, 10.342], [-6.22, 1.781, 10.349], [-7.853, 3.077, 12.462], [-10.675, 3.057, 12.442], [-2.345, 2.974, 12.531], [-2.218, 0.286, 12.545], [-13.412, -2.22, 12.488], [-7.846, 0.405, 12.562], [-5.124, 3.153, 12.47], [-10.705, 0.389, 12.547], [-5.05, 0.467, 12.522], [-13.491, 0.474, 12.528], [-9.288, -0.994, 14.328], [-6.448, -0.971, 14.352], [-12.076, -0.968, 14.362], [-3.715, 4.419, 14.371], [-0.854, 1.74, 14.369], [-12.072, 1.785, 14.397], [-6.44, 1.786, 14.394], [-9.281, 1.768, 14.405], [-0.852, 4.444, 14.412], [-3.715, 1.762, 14.419], [-13.46, 0.405, 16.303], [-10.662, 3.093, 16.309], [-5.071, 3.095, 16.339], [-2.285, 0.404, 16.265], [-7.881, 0.399, 16.236], [-13.474, -2.285, 16.32], [-10.656, 0.399, 16.271], [-5.082, 0.404, 16.318], [-2.267, 3.095, 16.269], [-7.877, 3.092, 16.275], [-3.652, 4.446, 18.209], [-0.894, 1.757, 18.228], [-9.259, -0.935, 18.21], [-6.504, 1.747, 18.2], [-12.059, 1.746, 18.2], [-0.922, 4.44, 18.217], [-12.06, -0.929, 18.195], [-6.544, -0.928, 18.198], [-3.613, 1.748, 18.204], [-9.23, 1.734, 18.198], [-2.291, 3.103, 20.172], [-13.445, -2.287, 20.105], [-7.87, 3.092, 20.167], [-5.082, 0.411, 20.057], [-10.666, 0.408, 20.097], [-2.289, 0.405, 20.173], [-13.446, 0.417, 20.111], [-7.869, 0.409, 20.18], [-5.082, 3.1, 20.051], [-10.666, 3.093, 20.084], [-6.475, -0.938, 22.034], [-3.719, 1.761, 21.978], [-12.077, -0.936, 22.014], [-9.283, 1.755, 22.022], [-0.845, 4.448, 22.071], [-3.841, 4.445, 22.058], [-0.811, 1.754, 22.02], [-9.374, -0.947, 22.034], [-6.32, 1.758, 22.049], [-11.991, 1.755, 22.064]]}}, {"contact_face": "(112)", "contact_strains_percent": [-0.9, -1.5], "area_angstrom2": 50.1, "formula": "Al54N54Pd37V11", "electron_barrier_eV": 2.93, "hole_barrier_eV": 2.68, "interface_energy_J_per_m2": 1.91, "rough_electron_barrier_at_the_opposite_face_eV": 2.82, "k_mesh": [6, 4, 1], "largest_force_eV_per_angstrom": 0.054, "relaxation_settled": true, "thickest_mixed_layer_angstrom": 0.0, "contact_atoms": 48, "contact_atoms_over_3.6_angstrom_from_the_semiconductors": 32, "structure_from_the_learned_potential": {"lattice_angstrom": [[0.0, 5.38, 0.0], [-9.318, 0.0, 0.0], [1.079, 2.187, 36.231]], "species": ["V", "V", "Pd", "Pd", "Pd", "Pd", "Pd", "Pd", "Pd", "Pd", "Pd", "Pd", "Pd", "Pd", "V", "V", "N", "N", "N", "N", "N", "N", "Al", "Al", "Al", "Al", "Al", "Al", "N", "N", "N", "N", "N", "N", "Al", "Al", "Al", "Al", "Al", "Al", "N", "N", "N", "N", "N", "N", "Al", "Al", "Al", "Al", "Al", "Al", "N", "N", "N", "N", "N", "N", "Al", "Al", "Al", "Al", "Al", "Al", "N", "N", "N", "N", "N", "N", "Al", "Al", "Al", "Al", "Al", "Al", "N", "N", "N", "N", "N", "N", "Al", "Al", "Al", "Al", "Al", "Al", "N", "N", "N", "N", "N", "N", "Al", "Al", "Al", "Al", "Al", "Al", "N", "N", "N", "N", "N", "N", "Al", "Al", "Al", "Al", "Al", "Al", "N", "N", "N", "N", "N", "N", "Al", "Al", "Al", "Al", "Al", "Al", "Pd", "Pd", "Pd", "Pd", "Pd", "Pd", "Pd", "V", "Pd", "Pd", "Pd", "Pd", "Pd", "Pd", "V", "V", "V", "V", "Pd", "Pd", "Pd", "Pd", "Pd", "Pd", "V", "V", "Pd", "Pd", "Pd", "Pd", "Pd", "Pd"], "cartesian_positions_angstrom": [[-7.71, 0.82, -14.587], [-3.076, 0.891, -14.568], [-0.75, 4.891, -14.618], [-5.298, 4.871, -14.605], [-0.67, 2.198, -14.582], [-3.062, 3.486, -14.54], [-5.449, 2.166, -14.558], [-7.708, 3.652, -14.505], [-1.601, 0.901, -12.453], [-6.264, 0.632, -12.405], [-8.41, 2.213, -12.378], [-3.993, 2.211, -12.345], [-3.742, 4.85, -12.295], [-8.721, 4.847, -12.258], [-1.548, 3.308, -12.254], [-6.206, 3.526, -11.634], [-1.544, 2.8, -10.353], [-7.641, 2.704, -10.282], [-4.785, 2.71, -10.272], [-6.212, 5.213, -10.234], [-3.133, 0.005, -10.181], [-9.294, 0.015, -10.169], [-3.126, 1.822, -9.774], [-9.292, 1.825, -9.758], [-6.212, 1.641, -9.641], [-1.553, 4.567, -9.637], [-7.808, 4.477, -9.587], [-4.619, 4.476, -9.582], [-3.106, 1.817, -7.844], [-9.316, 1.818, -7.836], [-6.212, 1.75, -7.768], [-1.554, 4.499, -7.761], [-7.766, 4.469, -7.724], [-4.658, 4.471, -7.722], [-1.554, 2.701, -7.195], [-0.003, 0.021, -7.177], [-3.103, 0.023, -7.177], [-4.655, 2.671, -7.167], [-7.767, 2.672, -7.163], [-6.213, 5.354, -7.125], [-6.212, 5.374, -5.253], [-7.765, 2.681, -5.276], [-3.105, 5.389, -5.284], [-4.658, 2.68, -5.279], [-0.001, 0.009, -5.284], [-1.554, 2.688, -5.296], [-7.771, 4.48, -4.675], [-0.004, 1.794, -4.672], [-4.653, 4.479, -4.676], [-6.212, 1.789, -4.667], [-1.553, 4.485, -4.684], [-3.103, 1.794, -4.672], [-7.765, 4.483, -2.781], [0.0, 1.793, -2.781], [-4.659, 4.483, -2.781], [-6.212, 1.793, -2.781], [-1.553, 4.483, -2.781], [-3.106, 1.793, -2.781], [-6.212, 5.38, -2.193], [-7.765, 2.69, -2.193], [-3.106, 5.38, -2.193], [-4.659, 2.69, -2.193], [0.0, 0.0, -2.193], [-1.553, 2.69, -2.193], [-6.212, 5.38, -0.294], [-7.765, 2.69, -0.294], [-3.106, 5.38, -0.294], [-4.659, 2.69, -0.294], [0.0, 0.0, -0.294], [-1.553, 2.69, -0.294], [-7.765, 4.483, 0.294], [0.0, 1.793, 0.294], [-4.659, 4.483, 0.294], [-6.212, 1.793, 0.294], [-1.553, 4.483, 0.294], [-3.106, 1.793, 0.294], [-7.765, 4.483, 2.193], [0.0, 1.793, 2.193], [-4.659, 4.483, 2.193], [-6.212, 1.793, 2.193], [-1.553, 4.483, 2.193], [-3.106, 1.793, 2.193], [-6.212, 5.38, 2.781], [-7.765, 2.69, 2.781], [-3.106, 5.38, 2.781], [-4.659, 2.69, 2.781], [0.0, 0.0, 2.781], [-1.553, 2.69, 2.781], [-6.212, 5.379, 4.691], [-7.764, 2.69, 4.687], [-3.106, 5.382, 4.689], [-4.659, 2.69, 4.684], [0.001, 0.001, 4.684], [-1.555, 2.689, 4.688], [-7.768, 4.483, 5.268], [-0.0, 1.793, 5.263], [-4.657, 4.481, 5.265], [-6.21, 1.796, 5.265], [-1.551, 4.485, 5.262], [-3.11, 1.796, 5.27], [-1.547, 4.488, 7.167], [0.0, 1.793, 7.172], [-4.654, 4.478, 7.176], [-6.208, 1.798, 7.178], [-7.77, 4.482, 7.182], [-3.115, 1.8, 7.188], [-6.208, 5.379, 7.728], [-3.099, 5.378, 7.737], [-1.55, 2.697, 7.739], [-7.766, 2.684, 7.745], [-0.005, 0.006, 7.754], [-4.667, 2.696, 7.77], [-6.204, 5.369, 9.632], [-1.556, 2.694, 9.649], [-3.089, -0.002, 9.65], [-7.761, 2.677, 9.673], [-9.317, 0.012, 9.691], [-4.677, 2.7, 9.737], [-7.759, 4.483, 10.219], [-3.093, 1.785, 10.235], [-4.642, 4.521, 10.285], [-6.224, 1.747, 10.295], [-0.013, 1.813, 10.3], [-1.544, 4.469, 10.315], [-0.413, 3.051, 12.525], [-5.076, 0.384, 12.572], [-2.843, 4.36, 12.584], [-0.472, 0.333, 12.618], [-7.37, 1.698, 12.617], [-7.328, 4.338, 12.687], [-2.793, 1.73, 12.698], [-5.076, 2.997, 12.925], [-8.951, 1.683, 14.932], [-4.302, 4.414, 14.954], [-8.932, 4.412, 14.95], [-1.923, 3.073, 14.941], [-4.293, 1.675, 14.982], [-6.568, 3.034, 14.978], [-1.908, 0.329, 14.887], [-6.624, 0.379, 14.891], [-5.08, 3.055, 17.203], [-0.427, 3.042, 17.137], [-0.405, 0.362, 17.167], [-5.073, 0.351, 17.193], [-7.401, 4.389, 17.197], [-2.736, 4.389, 17.187], [-7.401, 1.7, 17.189], [-2.739, 1.71, 17.192], [-3.516, 0.336, 19.425], [-8.156, 0.372, 19.48], [-8.185, 3.038, 19.398], [-3.526, 3.074, 19.422], [-5.837, 1.702, 19.423], [-1.21, 1.686, 19.421], [-5.874, 4.411, 19.448], [-1.176, 4.394, 19.422]]}, "structure_relaxed_in_r2scan": {"lattice_angstrom": [[0.0, 5.38, 0.0], [-9.318, 0.0, 0.0], [1.109, 2.175, 36.203]], "species": ["V", "V", "Pd", "Pd", "Pd", "Pd", "Pd", "Pd", "Pd", "Pd", "Pd", "Pd", "Pd", "Pd", "V", "V", "N", "N", "N", "N", "N", "N", "Al", "Al", "Al", "Al", "Al", "Al", "N", "N", "N", "N", "N", "N", "Al", "Al", "Al", "Al", "Al", "Al", "N", "N", "N", "N", "N", "N", "Al", "Al", "Al", "Al", "Al", "Al", "N", "N", "N", "N", "N", "N", "Al", "Al", "Al", "Al", "Al", "Al", "N", "N", "N", "N", "N", "N", "Al", "Al", "Al", "Al", "Al", "Al", "N", "N", "N", "N", "N", "N", "Al", "Al", "Al", "Al", "Al", "Al", "N", "N", "N", "N", "N", "N", "Al", "Al", "Al", "Al", "Al", "Al", "N", "N", "N", "N", "N", "N", "Al", "Al", "Al", "Al", "Al", "Al", "N", "N", "N", "N", "N", "N", "Al", "Al", "Al", "Al", "Al", "Al", "Pd", "Pd", "Pd", "Pd", "Pd", "Pd", "Pd", "V", "Pd", "Pd", "Pd", "Pd", "Pd", "Pd", "V", "V", "V", "V", "Pd", "Pd", "Pd", "Pd", "Pd", "Pd", "V", "V", "Pd", "Pd", "Pd", "Pd", "Pd", "Pd"], "cartesian_positions_angstrom": [[-7.688, 0.809, -14.542], [-3.072, 0.845, -14.548], [-0.764, 4.86, -14.604], [-5.274, 4.87, -14.577], [-0.65, 2.174, -14.566], [-3.053, 3.447, -14.5], [-5.47, 2.166, -14.498], [-7.71, 3.677, -14.442], [-1.601, 0.845, -12.452], [-6.276, 0.532, -12.362], [-8.392, 2.159, -12.368], [-3.974, 2.118, -12.345], [-3.718, 4.768, -12.257], [-8.743, 4.797, -12.212], [-1.532, 3.256, -12.209], [-6.166, 3.416, -11.745], [-1.544, 2.793, -10.326], [-7.662, 2.694, -10.255], [-4.767, 2.7, -10.262], [-6.212, 5.263, -10.194], [-3.128, 0.007, -10.169], [-9.297, 0.01, -10.143], [-3.133, 1.821, -9.753], [-9.282, 1.82, -9.741], [-6.215, 1.665, -9.627], [-1.553, 4.568, -9.631], [-7.785, 4.473, -9.61], [-4.637, 4.48, -9.607], [-3.105, 1.816, -7.815], [-9.319, 1.817, -7.806], [-6.211, 1.766, -7.74], [-1.555, 4.496, -7.744], [-7.763, 4.472, -7.719], [-4.659, 4.474, -7.721], [-1.554, 2.7, -7.187], [0.001, 0.018, -7.184], [-3.106, 0.019, -7.182], [-4.654, 2.68, -7.167], [-7.768, 2.68, -7.164], [-6.212, 5.359, -7.139], [-6.211, 5.376, -5.251], [-7.767, 2.684, -5.266], [-3.107, 5.39, -5.277], [-4.656, 2.684, -5.269], [0.0, 0.009, -5.277], [-1.554, 2.692, -5.281], [-7.769, 4.482, -4.682], [-0.004, 1.795, -4.678], [-4.654, 4.482, -4.681], [-6.212, 1.792, -4.676], [-1.553, 4.489, -4.69], [-3.103, 1.796, -4.677], [-7.765, 4.483, -2.781], [0.0, 1.793, -2.781], [-4.659, 4.483, -2.781], [-6.212, 1.793, -2.781], [-1.553, 4.483, -2.781], [-3.106, 1.793, -2.781], [-6.212, 5.38, -2.193], [-7.765, 2.69, -2.193], [-3.106, 5.38, -2.193], [-4.659, 2.69, -2.193], [0.0, 0.0, -2.193], [-1.553, 2.69, -2.193], [-6.212, 5.38, -0.294], [-7.765, 2.69, -0.294], [-3.106, 5.38, -0.294], [-4.659, 2.69, -0.294], [0.0, 0.0, -0.294], [-1.553, 2.69, -0.294], [-7.765, 4.483, 0.294], [0.0, 1.793, 0.294], [-4.659, 4.483, 0.294], [-6.212, 1.793, 0.294], [-1.553, 4.483, 0.294], [-3.106, 1.793, 0.294], [-7.765, 4.483, 2.193], [0.0, 1.793, 2.193], [-4.659, 4.483, 2.193], [-6.212, 1.793, 2.193], [-1.553, 4.483, 2.193], [-3.106, 1.793, 2.193], [-6.212, 5.38, 2.781], [-7.765, 2.69, 2.781], [-3.106, 5.38, 2.781], [-4.659, 2.69, 2.781], [0.0, 0.0, 2.781], [-1.553, 2.69, 2.781], [-6.214, 5.382, 4.686], [-7.766, 2.692, 4.681], [-3.107, 5.384, 4.683], [-4.66, 2.694, 4.677], [-0.001, 0.004, 4.677], [-1.557, 2.692, 4.682], [-7.77, 4.485, 5.27], [-0.002, 1.795, 5.269], [-4.658, 4.483, 5.27], [-6.21, 1.8, 5.27], [-1.552, 4.488, 5.268], [-3.112, 1.799, 5.275], [-1.55, 4.491, 7.164], [-0.003, 1.794, 7.168], [-4.656, 4.481, 7.171], [-6.211, 1.804, 7.172], [-7.773, 4.487, 7.172], [-3.117, 1.806, 7.181], [-6.211, 5.384, 7.738], [-3.102, 5.384, 7.752], [-1.553, 2.7, 7.757], [-7.77, 2.69, 7.758], [-0.007, 0.007, 7.771], [-4.668, 2.699, 7.788], [-6.208, 5.376, 9.62], [-1.556, 2.699, 9.649], [-3.093, 0.009, 9.641], [-7.766, 2.684, 9.663], [-9.317, 0.009, 9.69], [-4.676, 2.703, 9.737], [-7.752, 4.486, 10.249], [-3.093, 1.792, 10.275], [-4.646, 4.529, 10.29], [-6.231, 1.754, 10.302], [-0.009, 1.815, 10.313], [-1.556, 4.477, 10.33], [-0.386, 2.988, 12.571], [-5.04, 0.318, 12.609], [-2.782, 4.322, 12.617], [-0.422, 0.283, 12.601], [-7.329, 1.644, 12.637], [-7.304, 4.292, 12.69], [-2.761, 1.673, 12.721], [-5.026, 2.974, 12.935], [-8.935, 1.641, 14.94], [-4.288, 4.365, 14.959], [-8.924, 4.374, 14.96], [-1.911, 3.02, 14.965], [-4.297, 1.634, 14.985], [-6.561, 2.997, 14.975], [-1.882, 0.291, 14.933], [-6.595, 0.328, 14.87], [-5.083, 3.022, 17.19], [-0.398, 3.007, 17.152], [-0.392, 0.332, 17.171], [-5.046, 0.299, 17.23], [-7.384, 4.353, 17.19], [-2.712, 4.36, 17.172], [-7.374, 1.651, 17.177], [-2.733, 1.674, 17.181], [-3.504, 0.305, 19.458], [-8.152, 0.342, 19.487], [-8.181, 2.98, 19.382], [-3.528, 3.068, 19.422], [-5.826, 1.68, 19.435], [-1.223, 1.652, 19.42], [-5.892, 4.383, 19.488], [-1.162, 4.35, 19.423]]}}, {"contact_face": "(001)", "contact_strains_percent": [-0.9, -4.7], "area_angstrom2": 41.8, "formula": "Al45N45Pd36V12", "electron_barrier_eV": 3.04, "hole_barrier_eV": 2.56, "interface_energy_J_per_m2": 1.91, "rough_electron_barrier_at_the_opposite_face_eV": 2.24, "k_mesh": [6, 4, 1], "largest_force_eV_per_angstrom": 0.034, "relaxation_settled": true, "thickest_mixed_layer_angstrom": 0.0, "contact_atoms": 48, "contact_atoms_over_3.6_angstrom_from_the_semiconductors": 36, "structure_from_the_learned_potential": {"lattice_angstrom": [[0.0, 5.38, 0.0], [-7.765, -2.69, 0.0], [-2.663, -3.639, 38.826]], "species": ["Pd", "Pd", "Pd", "Pd", "Pd", "Pd", "V", "Pd", "V", "Pd", "Pd", "V", "N", "N", "N", "N", "N", "Al", "Al", "Al", "Al", "Al", "N", "N", "N", "N", "N", "Al", "Al", "Al", "Al", "Al", "N", "N", "N", "N", "N", "Al", "Al", "Al", "Al", "Al", "N", "N", "N", "N", "N", "Al", "Al", "Al", "Al", "Al", "N", "N", "N", "N", "N", "Al", "Al", "Al", "Al", "Al", "N", "N", "N", "N", "N", "Al", "Al", "Al", "Al", "Al", "N", "N", "N", "N", "N", "Al", "Al", "Al", "Al", "Al", "N", "N", "N", "N", "N", "Al", "Al", "Al", "Al", "Al", "N", "N", "N", "N", "N", "Al", "Al", "Al", "Al", "Al", "Pd", "Pd", "Pd", "Pd", "Pd", "Pd", "V", "Pd", "Pd", "Pd", "V", "V", "Pd", "Pd", "Pd", "Pd", "Pd", "Pd", "Pd", "Pd", "Pd", "V", "V", "V", "Pd", "Pd", "Pd", "Pd", "Pd", "Pd", "Pd", "Pd", "Pd", "V", "V", "V"], "cartesian_positions_angstrom": [[-6.458, -1.174, -14.548], [-1.308, 1.518, -14.549], [-3.873, -1.347, -14.17], [-3.892, 1.344, -14.166], [-6.484, 1.554, -14.1], [-1.284, 4.243, -14.103], [-4.975, 2.698, -12.228], [-7.768, -1.938, -12.296], [-2.792, 0.008, -12.23], [-5.476, -0.178, -12.247], [-2.286, 2.512, -12.247], [-7.757, 0.967, -11.679], [-4.698, 2.691, -10.297], [-3.064, 0.002, -10.297], [-1.462, 2.74, -10.228], [-6.302, 0.051, -10.232], [-7.762, 2.557, -10.226], [-4.681, -0.863, -9.755], [-3.081, 1.827, -9.754], [-7.765, -0.998, -9.666], [-1.582, 4.486, -9.577], [-6.179, 1.796, -9.576], [-3.105, 1.801, -7.843], [-4.66, -0.888, -7.843], [-7.765, -0.928, -7.783], [-1.563, 4.486, -7.731], [-6.201, 1.796, -7.731], [-4.639, 2.706, -7.177], [-3.126, 0.016, -7.177], [-1.555, 2.674, -7.171], [-6.211, -0.016, -7.171], [-0.0, 5.37, -7.129], [-6.211, -0.007, -5.287], [-3.115, 0.006, -5.292], [-4.651, 2.696, -5.292], [-0.0, -0.004, -5.262], [-1.554, 2.682, -5.288], [-0.0, 1.792, -4.667], [-4.659, -0.896, -4.669], [-6.206, 1.79, -4.674], [-1.56, 4.48, -4.674], [-3.106, 1.794, -4.669], [0.0, 1.793, -2.781], [-4.659, -0.897, -2.781], [-6.212, 1.793, -2.781], [-1.553, 4.483, -2.781], [-3.106, 1.793, -2.781], [-6.212, 0.0, -2.193], [-3.106, 0.0, -2.193], [-4.659, 2.69, -2.193], [0.0, 0.0, -2.193], [-1.553, 2.69, -2.193], [-6.212, 0.0, -0.294], [-3.106, 0.0, -0.294], [-4.659, 2.69, -0.294], [0.0, 0.0, -0.294], [-1.553, 2.69, -0.294], [0.0, 1.793, 0.294], [-4.659, -0.897, 0.294], [-6.212, 1.793, 0.294], [-1.553, 4.483, 0.294], [-3.106, 1.793, 0.294], [0.0, 1.793, 2.193], [-4.659, -0.897, 2.193], [-6.212, 1.793, 2.193], [-1.553, 4.483, 2.193], [-3.106, 1.793, 2.193], [-6.212, 0.0, 2.781], [-3.106, 0.0, 2.781], [-4.659, 2.69, 2.781], [0.0, 0.0, 2.781], [-1.553, 2.69, 2.781], [-6.213, 0.002, 4.686], [-3.106, 0.0, 4.689], [-4.66, 2.69, 4.688], [-0.001, -0.001, 4.685], [-1.552, 2.691, 4.686], [-0.0, 1.792, 5.261], [-4.662, -0.896, 5.262], [-6.215, 1.794, 5.266], [-1.551, 4.483, 5.266], [-3.105, 1.795, 5.262], [-0.001, 1.792, 7.169], [-4.664, -0.895, 7.176], [-3.102, 1.796, 7.175], [-1.547, 4.486, 7.183], [-6.217, 1.795, 7.183], [-3.108, 0.001, 7.73], [-4.658, 2.689, 7.734], [-6.223, -0.001, 7.745], [-1.545, 2.689, 7.745], [-7.764, -2.678, 7.76], [-3.113, -0.007, 9.656], [-4.654, 2.68, 9.662], [-6.228, -0.004, 9.672], [-1.542, 2.687, 9.671], [-0.0, 0.016, 9.703], [-4.676, -0.909, 10.242], [-1.566, 4.488, 10.259], [-3.088, 1.778, 10.255], [-6.202, 1.796, 10.268], [-0.006, 1.809, 10.369], [-3.862, 2.716, 12.464], [-4.043, 0.032, 12.484], [-1.443, 0.695, 12.582], [-6.564, 0.666, 12.55], [-1.349, 3.384, 12.56], [-6.474, -2.024, 12.597], [-0.072, 4.62, 14.506], [-5.22, 1.809, 14.538], [-0.076, 1.939, 14.529], [-2.686, -0.855, 14.547], [-5.249, -0.833, 14.632], [-2.664, 1.875, 14.636], [-6.539, 0.523, 16.553], [-3.966, 3.204, 16.558], [-1.365, 0.532, 16.544], [-6.553, -2.171, 16.533], [-3.945, 0.515, 16.583], [-1.368, 3.222, 16.545], [-0.08, 4.544, 18.544], [-5.255, -0.849, 18.548], [-2.654, 1.916, 18.556], [-2.656, -0.821, 18.561], [-0.072, 1.867, 18.54], [-5.255, 1.865, 18.551], [-1.372, 3.228, 20.603], [-6.531, -2.2, 20.526], [-3.968, 0.54, 20.49], [-1.359, 0.539, 20.497], [-6.562, 0.49, 20.523], [-3.953, 3.227, 20.6], [-2.664, -0.615, 22.544], [-0.029, 1.748, 22.559], [-5.298, 1.748, 22.556], [-5.264, -0.806, 22.532], [-2.662, 1.864, 22.525], [-0.061, 4.572, 22.534]]}, "structure_relaxed_in_r2scan": {"lattice_angstrom": [[0.0, 5.38, 0.0], [-7.765, -2.69, 0.0], [-2.651, -3.761, 38.858]], "species": ["Pd", "Pd", "Pd", "Pd", "Pd", "Pd", "V", "Pd", "V", "Pd", "Pd", "V", "N", "N", "N", "N", "N", "Al", "Al", "Al", "Al", "Al", "N", "N", "N", "N", "N", "Al", "Al", "Al", "Al", "Al", "N", "N", "N", "N", "N", "Al", "Al", "Al", "Al", "Al", "N", "N", "N", "N", "N", "Al", "Al", "Al", "Al", "Al", "N", "N", "N", "N", "N", "Al", "Al", "Al", "Al", "Al", "N", "N", "N", "N", "N", "Al", "Al", "Al", "Al", "Al", "N", "N", "N", "N", "N", "Al", "Al", "Al", "Al", "Al", "N", "N", "N", "N", "N", "Al", "Al", "Al", "Al", "Al", "N", "N", "N", "N", "N", "Al", "Al", "Al", "Al", "Al", "Pd", "Pd", "Pd", "Pd", "Pd", "Pd", "V", "Pd", "Pd", "Pd", "V", "V", "Pd", "Pd", "Pd", "Pd", "Pd", "Pd", "Pd", "Pd", "Pd", "V", "V", "V", "Pd", "Pd", "Pd", "Pd", "Pd", "Pd", "Pd", "Pd", "Pd", "V", "V", "V"], "cartesian_positions_angstrom": [[-6.46, -1.047, -14.553], [-1.314, 1.648, -14.554], [-3.871, -1.333, -14.162], [-3.898, 1.356, -14.159], [-6.479, 1.67, -14.012], [-1.292, 4.363, -14.006], [-4.924, 2.751, -12.212], [-7.761, -1.91, -12.31], [-2.848, 0.06, -12.214], [-5.45, -0.133, -12.223], [-2.319, 2.559, -12.221], [-7.762, 1.011, -11.766], [-4.701, 2.701, -10.263], [-3.064, 0.011, -10.262], [-1.498, 2.728, -10.198], [-6.265, 0.038, -10.196], [-7.765, 2.582, -10.227], [-4.669, -0.862, -9.726], [-3.095, 1.827, -9.727], [-7.764, -0.976, -9.681], [-1.574, 4.488, -9.594], [-6.191, 1.798, -9.593], [-3.11, 1.797, -7.801], [-4.654, -0.892, -7.8], [-7.765, -0.918, -7.77], [-1.557, 4.485, -7.722], [-6.207, 1.795, -7.722], [-4.646, 2.701, -7.174], [-3.118, 0.011, -7.174], [-1.555, 2.676, -7.179], [-6.21, -0.014, -7.179], [0.0, 5.376, -7.143], [-6.212, -0.006, -5.277], [-3.112, 0.004, -5.276], [-4.652, 2.693, -5.276], [0.0, -0.002, -5.257], [-1.553, 2.684, -5.277], [0.0, 1.792, -4.675], [-4.66, -0.896, -4.676], [-6.207, 1.79, -4.682], [-1.558, 4.48, -4.682], [-3.104, 1.794, -4.676], [0.0, 1.793, -2.781], [-4.659, -0.897, -2.781], [-6.212, 1.793, -2.781], [-1.553, 4.483, -2.781], [-3.106, 1.793, -2.781], [-6.212, 0.0, -2.193], [-3.106, 0.0, -2.193], [-4.659, 2.69, -2.193], [0.0, 0.0, -2.193], [-1.553, 2.69, -2.193], [-6.212, 0.0, -0.294], [-3.106, 0.0, -0.294], [-4.659, 2.69, -0.294], [0.0, 0.0, -0.294], [-1.553, 2.69, -0.294], [0.0, 1.793, 0.294], [-4.659, -0.897, 0.294], [-6.212, 1.793, 0.294], [-1.553, 4.483, 0.294], [-3.106, 1.793, 0.294], [0.0, 1.793, 2.193], [-4.659, -0.897, 2.193], [-6.212, 1.793, 2.193], [-1.553, 4.483, 2.193], [-3.106, 1.793, 2.193], [-6.212, 0.0, 2.781], [-3.106, 0.0, 2.781], [-4.659, 2.69, 2.781], [0.0, 0.0, 2.781], [-1.553, 2.69, 2.781], [-6.213, 0.005, 4.677], [-3.108, 0.004, 4.681], [-4.661, 2.694, 4.68], [-0.001, 0.004, 4.678], [-1.555, 2.695, 4.677], [-0.002, 1.798, 5.269], [-4.662, -0.891, 5.274], [-6.214, 1.797, 5.274], [-1.553, 4.487, 5.273], [-3.106, 1.799, 5.272], [-0.003, 1.804, 7.162], [-4.666, -0.89, 7.175], [-3.105, 1.802, 7.172], [-1.553, 4.49, 7.172], [-6.216, 1.8, 7.174], [-3.109, 0.007, 7.755], [-4.661, 2.694, 7.76], [-6.224, 0.007, 7.77], [-1.548, 2.697, 7.768], [-7.767, -2.672, 7.767], [-3.11, 0.0, 9.654], [-4.66, 2.686, 9.664], [-6.225, 0.002, 9.675], [-1.546, 2.694, 9.67], [-0.002, 0.025, 9.66], [-4.674, -0.901, 10.266], [-1.551, 4.509, 10.292], [-3.088, 1.786, 10.284], [-6.222, 1.816, 10.3], [-0.007, 1.802, 10.377], [-3.866, 2.651, 12.509], [-4.019, -0.032, 12.511], [-1.416, 0.659, 12.61], [-6.551, 0.63, 12.519], [-1.343, 3.353, 12.532], [-6.473, -2.066, 12.628], [-0.061, 4.591, 14.485], [-5.234, 1.733, 14.558], [-0.061, 1.94, 14.547], [-2.651, -0.912, 14.564], [-5.238, -0.882, 14.65], [-2.651, 1.836, 14.656], [-6.524, 0.478, 16.594], [-3.96, 3.158, 16.548], [-1.353, 0.505, 16.556], [-6.547, -2.214, 16.538], [-3.931, 0.469, 16.592], [-1.358, 3.195, 16.576], [-0.066, 4.508, 18.567], [-5.237, -0.918, 18.567], [-2.652, 1.906, 18.574], [-2.645, -0.823, 18.583], [-0.064, 1.823, 18.562], [-5.247, 1.8, 18.581], [-1.366, 3.222, 20.652], [-6.51, -2.277, 20.574], [-3.963, 0.52, 20.502], [-1.345, 0.526, 20.506], [-6.56, 0.414, 20.557], [-3.936, 3.215, 20.654], [-2.653, -0.51, 22.639], [-0.04, 1.651, 22.625], [-5.261, 1.648, 22.624], [-5.264, -0.9, 22.527], [-2.651, 1.97, 22.535], [-0.041, 4.478, 22.534]]}}], "notes_on_the_results": {"notes": ["the search could add or remove atoms at the chemical potentials given, as if from a reservoir, and the interface energy includes what that gained; had the two crystals been their only source, with pure elements left over, the same cells would give 1.95 J/m², or less if those elements reacted in turn"]}, "run_times": ["structure search with the learned potential PET-MAD, 4 runs (138 to 242 atoms): 855 to 1,459 s each on 16 vCPUs (AMD EPYC).", "r²SCAN relaxation in our DFT code, 3 runs (138 to 242 atoms): 432 to 1,670 s each on 16 vCPUs (AMD EPYC, Intel Xeon).", "r²SCAN single point in our DFT code (242 atoms): 3,383 s on 16 vCPUs (AMD EPYC).", "r²SCAN single point in our DFT code, 2 runs (138 to 156 atoms): 225 to 242 s each on 16 vCPUs (AMD EPYC)."]}